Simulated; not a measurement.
{"formula": "LiTl3Cl6", "space_group": "P2_1/c", "property": "orbital make-up of the electronic states", "method": {"name": "r²SCAN+rVV10, with Löwdin's projections of the states", "program": "our DFT code", "known_error": "In our tests on 61 crystals, our DFT code and VASP agreed within 0.05 eV on a centre and 1 point on a share nine times in ten, but another choice of orbitals often changes a share by 10 to 60% of itself, and typically moves a centre by 0.1 eV, or by 0.3 for an early metal's d and 0.7 for a metal's p."}, "notes": ["Our DFT code projects the states on free atoms' orbitals, made orthogonal by Löwdin's method, and our own script averages over energy, so counts and shares are approximate.", "A shell's centre is the mean energy of the middle 80% of its filled states, over all its element's atoms, and its marks are the means around their 10% and 90% points. Its count includes its share of the bonds, so a formally empty shell has one too.", "Energies are from the valence-band top, and states are counted down to −17 eV. A shell may have gaps between its marks, so its centre is a mean and needn't be a level. Weight in a distant band can pull a mark far out, and the centre too.", "The shares of the highest filled and the lowest empty state are means over any states that are degenerate with them. Those within 0.3 eV can differ, since a flatter band nearby can outweigh that state.", "The rest of the states lies in shells that aren't named, such as most elements' outer s, or in no orbital, as between the atoms. Most metals' empty p shells aren't projected on, so their neighbours' counts and shares take in part of that weight.", "These states are calculated without spin–orbit coupling, which would split Tl 6p.", "The remaining notes are on the crystal's structure and ground state.", "The gap of a halide in r²SCAN+rVV10 is typically 25 to 35% too narrow, by our tests."], "structure": {"cell": {"a": 7.032, "b": 7.143, "c": 12.373, "beta": 124.38}, "sites": [["Li", "2a", 0, 0, 0], ["Tl", "2d", 0.5, 0, 0.5], ["Tl", "4e", 0.237, 0.0501, 0.7493], ["Cl", "4e", 0.1732, 0.2087, 0.471], ["Cl", "4e", 0.2659, 0.7026, 0.4738], ["Cl", "4e", 0.3057, -0.0009, 0.2485]], "relaxed_in": "r²SCAN+rVV10", "starting_structure": "a calculated one from the Alexandria database"}, "values": {"filled_shells": {"Tl 6s": {"electrons_per_atom": 1.6, "centre_eV": -3.22, "lower_mark_eV": -6.3, "upper_mark_eV": -0.3}, "Tl 6p": {"electrons_per_atom": 0.9, "centre_eV": null, "lower_mark_eV": null, "upper_mark_eV": -1.5}, "Cl 3p": {"electrons_per_atom": 5.5, "centre_eV": -1.69, "lower_mark_eV": -3.7, "upper_mark_eV": -0.7}}, "shares_within_0.3_eV_of_the_valence_band_top_percent": {"Cl 3p": 68, "Tl 6s": 31, "Tl 6p": 1, "the rest": 1}, "shares_within_0.3_eV_of_the_conduction_band_bottom_percent": {"Tl 6s": 44, "Cl 3p": 43, "the rest": 12}, "shares_of_the_highest_filled_state_percent": {"Cl 3p": 69, "Tl 6s": 30, "the rest": 1}, "shares_of_the_lowest_empty_state_percent": {"Tl 6s": 44, "Cl 3p": 40, "the rest": 15}}, "ground_state": {"method": "r²SCAN+rVV10", "program": "our DFT code", "energy_above_hull_meV_per_atom": 4, "magnetic_order": "none"}, "notes_on_the_results": {"notes": ["Part of Tl 6p lies far down, among the s bands, which pull its lower mark down to −14.2 eV, and can pull its centre too, which comes out at −5.81 eV, so neither is given as a value."]}, "run_times": {"this_property": ["Our DFT code, r²SCAN+rVV10 single point with density of states (20 atoms, 48 k-points, 384-point k-mesh for the density of states): 1.7 min on 16 vCPUs (Intel Xeon)."]}}